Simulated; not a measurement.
{"material": "P4/nmm LaOF(001) on Fm-3m TiN(100)", "what": "A dielectric film's permittivity, and the inverse capacitance of its ideal interface, calculated in r²SCAN+rVV10", "check_against_measurements": "The interface capacitance from this method failed its check against measurements, so it is only an ideal, abrupt interface's and shouldn't be taken for a real device's. On six measured capacitors it did worse than guessing, being about 60 m²/F too low for two of amorphous Al₂O₃, for which sapphire stood in, and from 7 too low to 9 too high for the others. The permittivities were far better than guessing, but also missed the bars that were set beforehand: the static one through a few crystals with soft modes, and the electronic one narrowly.", "cell": {"method": "Both lattices are from r²SCAN+rVV10 in VASP, and the electrode is strained to fit the film. This is the pair's smallest fit, whose faces needn't be those that would grow. The learned potential PET-MAD, with D3's dispersion, relaxed 32 placings and chose the endings and how the two lie. r²SCAN+rVV10 in our DFT code then relaxed the stack to 0.01 eV/Å, within any symmetry that it nearly had, and with the electrode's last 3 Å held where that potential left it. The DFT runs have no spin. It wasn't searched for unstable modes, and nothing tests whether the two would react.", "film": {"bulk_lattice_lengths_A": [4.059, 4.059, 5.797], "atoms": 24, "thickness_between_outer_atoms_A": 22.4, "plane_at_the_interface_before_relaxing": "1 F"}, "electrode": {"bulk_lattice_lengths_A": [4.233, 4.233, 4.233], "atoms": 20, "thickness_between_outer_atoms_A": 8.8, "plane_at_the_interface_before_relaxing": "2 Ti and 2 N", "strain_in_the_plane": "−4.1% and −4.1%"}, "shortest_distance_across": "2.11 Å, from the electrode's Ti to the film's F"}, "definitions": "The permittivity is along the film's normal. For a film of thickness t, 1/C per area is t/(ε ε₀) plus this one interface's inverse capacitance, and a capacitor's other interface adds its own. t counts from where the film would begin if all its atoms had the density of its middle, and each Å by which that plane is moved into the film adds 11.29/ε m²/F. A negative value only means that the film acts thinner than t. The added oxide thickness is the same quantity in Å of SiO₂. The electrode's imperfect screening is included. A small part of that, the Fermi level's rise within its bands, was worked out from its levels outside the program. Here t counts from 1.47 Å above the electrode's highest atom. Our DFT code's own output counts t from the input's dielectric_boundary, midway between the two sides, and lacks that small part, so it prints another value.", "with_relaxed_ions": {"method": "r²SCAN+rVV10, on 7×7 k-points with 0.15 eV of Gaussian smearing. A charged sheet over the film draws in 3×10¹² electrons per cm², and the values come from a straight line through the potential's change in the film. The ions relax in its field, at 0 K, with the film free along its normal and in shear but clamped in its plane. Constant forces cancel those that the first relaxation left.", "program": "Our DFT code (PAW, 500 eV)", "known_error": "The permittivity was a median of 4% from measurements at room temperature, on 39 crystals, but four of the five measured above 30 came out 18 to 110% too high. The inverse capacitance failed its check, and in trials on about 40 stacks a thicker film, a tighter relaxation or an electrode's finer k-mesh moved it by up to 0.8 m²/F, but for one that then fell into another structure.", "warnings": ["Some of these results are doubtful; see the notes after them."], "errors_from_the_lines_bend_and_any_leak_alone": {"permittivity": 0.5, "inverse_capacitance_m2_per_F": 0.6}, "static_permittivity": 10.7, "inverse_interface_capacitance_m2_per_F": -0.2, "added_oxide_thickness_A": -0.1, "notes_on_the_results": {"warnings": ["The gate stack's results may be inaccurate because the permittivity varies by 4.8% near the middle of the film. Use a thicker film of one material."]}}, "with_frozen_ions": {"method": "r²SCAN+rVV10, on 7×7 k-points with 0.15 eV of Gaussian smearing. A charged sheet over the film draws in 3×10¹² electrons per cm², and the values come from a straight line through the potential's change in the film. The ions are frozen.", "program": "Our DFT code (PAW, 500 eV)", "known_error": "The permittivity was 5% too high on average, against 36 measured crystals. This inverse capacitance wasn't compared with measurements. A k-mesh twice as fine moved it by up to 0.3 m²/F on ten electrodes. VASP repeated it within 0.5 on five of the six stacks that had a value in both codes.", "warnings": ["Some of these results are doubtful; see the notes after them."], "errors_from_the_lines_bend_and_any_leak_alone": {"permittivity": 0.06, "inverse_capacitance_m2_per_F": 0.8}, "electronic_permittivity": 3.15, "inverse_interface_capacitance_m2_per_F": -0.7, "added_oxide_thickness_A": -0.2, "notes_on_the_results": {"warnings": ["The gate stack's results may be inaccurate because the permittivity varies by 1.8% near the middle of the film. Use a thicker film of one material."]}}, "bulk_crystal": {"method": "The dielectric response of the film's bulk crystal in r²SCAN+rVV10, along the film's normal, at 0 K and in a fixed cell", "program": "our DFT code", "known_error": "Against measurements, the electronic value was 5% too high on average (41 crystals). The static one was a median of 5% off (43), but up to 60% too high where a mode is soft, and over three times too high in rutile.", "pressure_at_this_lattice_GPa": 0.3, "static_permittivity": 10.7, "electronic_permittivity": 3.15}, "structure": {"about": "As relaxed above. The first 24 atoms are the film's.", "cell_in_the_plane_A": [[4.059, 0.0], [0.0, 4.059]], "symbols": "F La O O La F F La O O La F F La O O La F F La O O La F Ti N Ti N Ti N Ti N Ti N Ti N Ti N Ti N Ti N Ti N", "positions_A": "0.11 4.06 39.18; 4.16 2.03 37.84; 4.16 0.00 36.44; 2.13 2.03 36.71; 2.13 4.06 35.31; 0.10 0.00 33.60; 2.13 2.03 33.72; 0.11 2.03 32.01; 0.11 0.00 30.73; 2.13 2.03 30.77; 2.14 0.00 29.50; 0.11 0.00 27.84; 2.14 2.03 27.86; 0.11 2.03 26.20; 0.11 0.00 24.93; 2.14 2.03 24.96; 2.14 0.00 23.69; 0.11 0.00 22.01; 2.14 2.03 22.08; 0.12 2.03 20.40; 0.14 0.00 19.06; 2.13 2.03 19.23; 2.22 4.06 17.89; 3.21 2.03 16.79; 1.06 4.06 6.23; 1.06 2.03 6.00; 1.06 2.03 8.27; 1.06 4.06 8.26; 1.06 4.06 10.40; 1.06 2.03 10.40; 1.06 2.03 12.55; 1.06 4.06 12.53; 1.05 4.06 14.53; 1.06 2.03 14.73; 3.09 2.03 6.23; 3.09 0.00 6.00; 3.09 4.06 8.27; 3.09 2.03 8.26; 3.09 2.03 10.38; 3.09 4.06 10.41; 3.08 4.06 12.56; 3.09 2.03 12.55; 3.10 2.03 14.68; 3.08 0.00 14.79"}, "run_times": ["structure search with the learned potential PET-MAD and D3 (44 atoms): 74 s on 16 vCPUs (Intel Xeon).", "r²SCAN+rVV10 relaxation of the stack in our DFT code (44 atoms): 223 s on 16 vCPUs (AMD EPYC).", "r²SCAN+rVV10 gating of the stack with frozen ions in our DFT code (44 atoms): 203 s on 16 vCPUs (AMD EPYC).", "r²SCAN+rVV10 gating of the stack with relaxed ions in our DFT code (44 atoms): 1,022 s on 16 vCPUs (AMD EPYC).", "r²SCAN+rVV10 dielectric response of the bulk crystal in our DFT code (6 atoms): 29 s on 16 vCPUs (AMD EPYC)."]}